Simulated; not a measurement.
{"formula": "Pu2Ir5B4", "space_group": "Fmmm", "property": "plasma frequency and Fermi velocity", "method": {"name": "r²SCAN", "program": "The DFT code and BoltzTraP2 26.3.1", "known_error": "In our tests on 28 metals, its plasma frequencies missed the measured ones by 13% in the median and were mostly too high, most of all in the magnets Fe and FeSn, at 1.7 and 2.6 times the measured."}, "notes": ["BoltzTraP2 interpolated the bands from 636 irreducible k-points. The sums over the Fermi surface are at 300 K, without spin–orbit coupling. The plasma frequency is Drude's, unscreened. All electrons are taken to have one mean free path λ, which isn't calculated. Correlations that make electrons heavier are left out.", "In reality an actinide's 5f bands are much changed by spin–orbit coupling and by correlation, which are left out, so these figures are only a rough guide wherever those bands reach the Fermi level.", "These are the figures of the magnetic order that is given, and can change much with that order.", "The remaining notes are on the crystal's structure and ground state.", "A partly filled 5f shell has several states in r²SCAN, and a calculation can end in one that is up to 0.1 eV per atom above the lowest, with another gap and another ranking of the magnetic orders. In our tests, r²SCAN's volumes for metals with moments on plutonium ran from 6% too small to 10% too large.", "The ground state's moments on plutonium are the spins alone, without the orbital moments that spin–orbit coupling brings. The real moments on plutonium, and their order, may be quite different, and in many such metals they vanish.", "DFT can miss strong correlation in the 5f bands of plutonium, so the real states at the Fermi level may be quite different.", "r²SCAN can give a metal moments that are too large, or that the real one lacks, and can choose the wrong order."], "structure": {"cell": {"a": 5.503, "b": 9.929, "c": 11.278}, "sites": [["Pu", "8i", 0, 0, 0.3613], ["Ir", "4a", 0, 0, 0], ["Ir", "8e", 0.25, 0.25, 0], ["Ir", "8f", 0.25, 0.25, 0.25], ["B", "16m", 0, 0.1582, 0.1319]], "relaxed_in": "r²SCAN", "starting_structure": "a calculated one from the Open Quantum Materials Database"}, "values": {"plasma_frequency_eV": 2.14, "rms_fermi_velocity_1e5_m_per_s": 2.53, "resistivity_times_mean_free_path_1e-16_ohm_m2": 37.6, "lowest_plasma_frequency_eV": 1.05, "highest_plasma_frequency_eV": 2.81, "resistivity_times_mean_free_path_along_best_axis_1e-16_ohm_m2": 23.2, "resistivity_times_mean_free_path_along_worst_axis_1e-16_ohm_m2": 99.1, "spin_polarisation_of_current_percent": -23}, "ground_state": {"method": "r²SCAN", "program": "dft", "energy_above_hull_meV_per_atom": 0, "magnetic_order": "ferromagnetic"}, "notes_on_the_results": {"notes": ["The plasma frequency is 2.81 eV along b, 2.17 along a and 1.05 along c, with a root mean square of 2.14.", "The resistivity times λ is 23.2 × 10⁻¹⁶ Ω m² along b, 37.6 along a and 99.1 along c, with a harmonic mean of 37.6.", "The mean plasma frequency is 1.33 eV for the majority spin and 1.68 eV for the minority spin, which add in squares. In these sums the two spins have 0.32 and 0.06 states per eV and atom, with root-mean-square velocities of 1.72 and 4.91 × 10⁵ m/s. With one relaxation time, the current's spin polarisation is 23%, in favour of the minority spin."]}, "run_times": {"this_property": ["r²SCAN single point with band energies, 6 runs (11 atoms, 768 k-points, spin-polarised): from 30 s (bands at 99 k-points) to 2.0 min (bands at 318 k-points) on 16 vCPUs, summing to 5.1 min.", "BoltzTraP2, band interpolation and Boltzmann transport, 3 runs (11 atoms, 13 bands): from 8 s (240 irreducible k-points) to 10 s (636 irreducible k-points) on 4 vCPUs (AMD EPYC), summing to 27 s.", "Together these used 83 vCPU-minutes."]}}